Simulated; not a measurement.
{"material": "amorphous As₁₆Sb₁₃S₅₉.₆Te₁₁.₄", "family": "chalcogenide glasses", "design": {"Ge": 0, "As": 16, "Sb": 13, "Si": 0, "Ga": 0, "chalcogens": {"S": 84, "Te": 16}}, "nominal_atomic_percent": {"As": 16, "Sb": 13, "S": 59.64, "Te": 11.36}, "method": "Two learned potentials were used, both NEPs fitted to r²SCAN-D3. The second is the first, fitted further with 1,739 structures of Sb with S, Se or Te. The first cooled 16 melts of about 400 atoms from 1400 K at 0.5 K/ps in LAMMPS. The second cooled 16 melts of about 400 atoms from 1400 K at 0.5 K/ps in LAMMPS. The melts were cooled under 0.1 GPa, which was then released. The density and the number density are the first potential's, at 300 K, over the 16 of its glasses that stayed amorphous. The neighbours are the second's, at 300 K, over the 16 of its own that stayed amorphous, and its density is given apart, as that hasn't been compared with measurements. The mean coordination counts an atom's neighbours, which lie within 1.18 times the sum of the covalent radii. The neighbours are counted in the same way. The rest are means over small cells of about 79 atoms, which the second potential quenched faster, at its own density. r²SCAN-D3 in the DFT code relaxed the atoms without spin, with the volume held, and HSE06 was run on the result. A gap lies between a cell's highest filled and lowest empty levels at Γ. The gap without tail states leaves about four orbitals per hundred atoms out of each band. The formation energy is from the elements' crystals, with no correction. The quench is many orders of magnitude faster than any real melt's, and the glass has no hydrogen or pores, so a deposited film may be denser or lighter. This composition may crystallise or unmix when it is really melted. The potentials' structures are approximate, which can leave the gaps a little too narrow, and the second's haven't been compared with measurements. No glass with Sb and without Ge was compared with measurements. In such selenides the first potential has given Sb four Se at 2.72 Å, where measured Ge–Ga–Sb–Se glasses have three at 2.58 Å, so its network, and with it the density, may be an artefact.", "check_against_measurements": {"summary": "This method's density was compared with 44 bulk chalcogenide glasses. It was 5% low on average and 12% low at worst, and a change between any two was off by 4.4% (root mean square). Between like glasses of one series it did no better than keeping the volume of an atom constant. The error follows the composition, for a reason that is unchecked. Ge–As–Se glasses with at most 25% Ge and at least 60% Se were 6 to 10% too light and GeS₂ 12%, while selenides with 33 to 40% Ge were within 2%, glasses with Ga within about 3%, and tellurides 0 to 5% too light. The number density is the same quantity over the known mean mass, so it has the same errors. No deposited film was compared, and nor was any gap, formation energy or coordination number.", "properties": {"density": {"bar": "met", "least_change_taken_as_resolved": "13%"}, "number density": {"bar": "met", "least_change_taken_as_resolved": "13%"}}}, "density_g_per_cm3": {"mean": 3.66, "standard_error": 0.007}, "atoms_per_nm3": {"mean": 35.876, "standard_error": 0.064}, "mean_coordination": {"mean": 2.328, "standard_error": 0.004}, "formation_energy_ev_per_atom": {"mean": -0.059, "standard_error": 0.004}, "r2scan_gap_ev": null, "r2scan_gap_without_tail_states_ev": {"mean": 1.644, "standard_error": 0.084}, "hse06_gap_ev": null, "hse06_gap_without_tail_states_ev": {"mean": 2.147, "standard_error": 0.09}, "each_glass_density_g_per_cm3": [3.675, 3.649, 3.658, 3.694, 3.646, 3.631, 3.636, 3.697, 3.654, 3.68, 3.659, 3.659, 3.672, 3.622, 3.708, 3.62], "neighbours": {"As": {"As": {"number": 0.008, "distance_angstrom": 2.57}, "Sb": {"number": 0.001, "distance_angstrom": 2.514}, "S": {"number": 2.926, "distance_angstrom": 2.29}, "Te": {"number": 0.087, "distance_angstrom": 2.722}}, "Sb": {"As": {"number": 0.001, "distance_angstrom": 2.514}, "S": {"number": 3.121, "distance_angstrom": 2.525}, "Te": {"number": 0.059, "distance_angstrom": 2.985}}, "S": {"As": {"number": 0.785, "distance_angstrom": 2.29}, "Sb": {"number": 0.681, "distance_angstrom": 2.525}, "S": {"number": 0.303, "distance_angstrom": 2.045}, "Te": {"number": 0.225, "distance_angstrom": 2.473}}, "Te": {"As": {"number": 0.122, "distance_angstrom": 2.722}, "Sb": {"number": 0.067, "distance_angstrom": 2.985}, "S": {"number": 1.18, "distance_angstrom": 2.473}, "Te": {"number": 0.757, "distance_angstrom": 2.829}}}, "small_cells": {"asked": 6, "relaxed": 6, "with_hse06": 6, "whose_relaxation_ended_early": 0, "with_crystalline_order": 0}, "second_potentials_density_g_per_cm3": {"mean": 3.756, "standard_error": 0.006}, "notes_on_the_results": {"why_null": "Values of r2scan_gap_ev and hse06_gap_ev that aren't known to be sound are left out."}, "run_times": ["the first learned potential's quench at 0.5 K/ps in LAMMPS, 4 melts to a run, 4 runs (399 to 401 atoms): 5,185 to 7,538 s each on 4 vCPUs (AMD EPYC, Intel Xeon).", "the second learned potential's quench at 0.5 K/ps in LAMMPS, 16 melts to a run: 8,903 s on 16 vCPUs (AMD EPYC).", "the second learned potential's quench of small cells in LAMMPS, 6 cells to a run: 144 s on 8 vCPUs (AMD EPYC).", "r²SCAN-D3 relaxation of the atoms in the DFT code, 6 cells to a run: 210 s on 16 vCPUs (AMD EPYC).", "HSE06 single point, 6 cells to a run: 264 s on 16 vCPUs (Intel Xeon).", "r²SCAN-D3 single point, 6 cells to a run: 74 s on 16 vCPUs (Intel Xeon)."]}